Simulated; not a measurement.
{"formula": "Ni2Te3O8", "space_group": "C2/c", "property": "refractive index and optical absorption", "method": {"name": "r²SCAN+U by independent particles, moved to HSE06's gap, without excitons, local fields, phonons or spin–orbit coupling", "program": "dft", "known_error": "We have no test on magnets, and in our tests on 54 other crystals with direct gaps over 1.2 eV, it missed the refractive index measured below the gap by 3% on average."}, "notes": ["In a magnet one shift for all transitions is crude, and those within an ion's own shell, which colour many such crystals, are missing. If p, d or f levels of Te form a band edge, spin–orbit coupling mixes them, which can brighten a weak or forbidden transition, though not one that parity forbids.", "The onsets share the error of HSE06's gap. In our tests on 44 magnetic insulators of 3d metals, HSE06 missed the measured gap, mostly an edge of absorption, by 0.7 eV on average, and was usually too wide.", "The remaining notes are on the crystal's structure and ground state.", "In our tests on oxides of divalent Mn or Ni, the gap in r²SCAN with a U was mostly too narrow, by up to 1.8 eV.", "r²SCAN+U can choose the wrong magnetic order, or give one to a crystal that really has none."], "structure": {"cell": {"a": 12.466, "b": 5.219, "c": 11.499, "beta": 98.56}, "sites": [["Ni", "8f", 0.2351, 0.1796, 0.3559], ["Te", "4e", 0, 0.8221, 0.25], ["Te", "8f", 0.1353, 0.1835, 0.0572], ["O", "8f", 0.0815, 0.0515, 0.3539], ["O", "8f", 0.113, 0.1468, 0.6322], ["O", "8f", 0.2014, 0.3447, 0.1966], ["O", "8f", 0.2343, 0.4911, 0.974]], "relaxed_in": "r²SCAN+U (U = 2.4 eV on Ni)", "starting_structure": "a calculated one from the Materials Project"}, "values": {"refractive_index_at_long_wavelengths": 2.07, "electronic_permittivity": 4.27, "refractive_index_at_589_nm": 2.13, "refractive_index_at_589_nm_by_polarisation": {"at 30° from a": 2.07, "along b": 2.09, "at 22° from c": 2.21}, "birefringence_at_long_wavelengths": 0.128, "birefringence_at_589_nm": 0.145, "abbe_number": 25, "onset_of_direct_absorption_at_1_per_μm_eV": 4.53, "onset_above_band_gap_eV": 0.16, "onset_of_direct_absorption_at_10_per_μm_eV": 4.68, "direct_absorption_at_589_nm_per_μm": 0, "efficiency_of_an_ideal_solar_cell_0.5_μm_thick_by_direct_absorption_percent": 0.0}, "ground_state": {"method": "r²SCAN+U", "program": "dft", "energy_above_hull_meV_per_atom": 0, "magnetic_order": "antiferromagnetic"}, "notes_on_the_results": {"notes": ["Every transition is moved up by 0.88 eV, which makes the least direct gap 4.43 eV, as in HSE06. The band gap in HSE06 is 4.37 eV, and without phonons nothing is absorbed between the two.", "The transition across r²SCAN+U's least direct gap is weak: its Kane energy 2|p|²/m is 0.02 eV, as a mean over polarisations. The first transition at that point whose mean Kane energy is 1 eV or more lies 0.28 eV higher.", "The polarisations' onsets lie close together: their spread, from where one reaches 1 per μm to where all do, is 0.05 eV.", "Up to 11 eV, the mean ε₂, smoothed, has a peak of 5.7 at 7.1 eV."]}, "run_times": {"this_property": ["HSE06 single point with band energies (52 atoms, 8 k-points, bands at 4 k-points, spin-polarised): 1.7 min on 32 vCPUs (AMD EPYC).", "r²SCAN+U single point with independent-particle optics, 2 runs (52 atoms, 60 k-points, spin-polarised): 2.0 min (1 k-point for the optics, 130 empty bands) and 88 min (197 empty bands) on 16 vCPUs (AMD EPYC).", "Together these used 25 vCPU-hours."]}}